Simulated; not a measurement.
{"formula": "CoNi2Zn", "space_group": "Cmmm", "property": "relaxed structure and formation energy", "method": {"name": "r²SCAN", "program": "dft", "known_error": "On magnetic metals in our tests, it missed measured formation enthalpies by 0.08 eV per atom and volumes by 2% on average. Its competing phases and elements may have used any of our builds. Put on one zero, their energies agreed within 0.13 meV per atom in nine of ten, but about one magnetic run in fifty ended in another state."}, "notes": ["A learned potential took the relaxation's first steps, and DFT finished it. No distortion of lower symmetry was looked for, except any that an order of spins or orbitals brings, so the crystal may be unstable against one.", "The hull is built from a list of measured and predicted phases of these elements, in the same method. Most of those were relaxed by a learned potential and then loosely by DFT, which in a few left the potential's cell as it was.", "In our tests the cohesive energies of 22 transition metals missed by 0.4 eV per atom on average, and a compound carries its elements' errors in proportion.", "The states at the Fermi level are averaged over about 0.1 eV.", "The formation energy is relative to ferromagnetic fcc Co (lower in r²SCAN than its usual form), ferromagnetic fcc Ni and hcp Zn.", "r²SCAN puts the magnetic metals Cr, Fe and Co too low in energy beside many of their compounds, so one that has been made can seem unstable, most of all where that element is among its competing phases. In our tests, the formation energies of CoSb, Co₂P, Zr₂Co, HfCo₂, FeGe, FeSi and Cr₃Si lay about 0.1 to 0.2 eV per atom above measured ones, but those of Pt's alloys with Cr or Fe (CrPt₃, FePt, FePt₃ and Fe₃Pt) lay about as far below.", "r²SCAN can give a metal moments that are too large, or that the real one lacks, and can choose the wrong order."], "structure": {"cell": {"a": 5.175, "b": 6.822, "c": 2.535}, "sites": [["Co", "2a", 0, 0, 0], ["Ni", "4f", 0.25, 0.25, 0.5], ["Zn", "2b", 0.5, 0, 0]], "relaxed_in": "r²SCAN", "before_relaxation": {"source": "a calculated one from the Alexandria database", "space_group": "Cmmm", "cell": {"a": 5.129, "b": 7.013, "c": 2.554}, "sites": [["Co", "2a", 0, 0, 0], ["Ni", "4f", 0.25, 0.25, 0.5], ["Zn", "2b", 0.5, 0, 0]]}}, "values": {"formation_energy_eV_per_atom": -0.069, "energy_above_hull_meV_per_atom": 69, "cohesive_energy_eV_per_atom": 3.95, "band_gap_eV": 0.0, "states_at_fermi_level_per_eV_per_atom": 0.66, "unenhanced_sommerfeld_coefficient_mJ_per_K2_per_mol_of_atoms": 1.56, "density_g_per_cm3": 8.97, "volume_Å3_per_atom": 11.19, "magnetic_order": "ferromagnetic", "kind_of_order_is_decided_in_this_method": true, "net_moment_μB_per_formula_unit": 2.79, "dimensions_of_bonding": 3, "is_polar": false, "nearest_neighbours_Å": {"Co–Ni": 2.49, "Ni–Zn": 2.49}, "neighbours": {"Co": "8 Ni at 2.49 Å, 2 Co at 2.53 Å and 2 Zn at 2.59 Å [cuboctahedron]", "Ni": "4 Co at 2.49 Å, 4 Zn at 2.49 Å and 4 Ni (2 at 2.53 and 2 at 2.59 Å) [cuboctahedron]", "Zn": "8 Ni at 2.49 Å, 2 Zn at 2.53 Å and 2 Co at 2.59 Å [cuboctahedron]"}, "lowest_mixture_of_other_formulas": [{"formula": "CoNi", "space_group": "Pmma", "share_of_atoms": 0.5, "formation_energy_eV_per_atom": -0.024, "structure_is_from": "our own calculations"}, {"formula": "NiZn", "space_group": "P4/mmm", "share_of_atoms": 0.5, "formation_energy_eV_per_atom": -0.254, "structure_is_from": "the Materials Project"}], "energy_above_that_mixture_meV_per_atom": 69}, "notes_on_the_results": {"notes": ["Another structure of this formula, one built by analogy with a form of MnNi₂Zn, in space group Fm-3m, lies 18 meV per atom above the crystal."]}, "run_times": {"relaxation_and_ground_state": ["The learned potential PET-OMat, first guess at the structure, which DFT may not use (4 atoms): 16 s on 4 vCPUs (Intel Xeon).", "r²SCAN single point, 12 runs: from 7 s (4 atoms, 224 k-points, spin-polarised) to 33 s (8 atoms, 336 k-points, spin-polarised, light settings) on 4 vCPUs (Intel Xeon), summing to 3.8 min.", "r²SCAN single point, 7 runs (spin-polarised): from 14 s (16 atoms, 192 k-points, light settings) to 63 s (16 atoms, 504 k-points) on 16 vCPUs (Intel Xeon), summing to 3.1 min.", "r²SCAN relaxation, 8 runs (spin-polarised): from 8 s (4 atoms, 864 k-points, 6 steps) to 2.1 min (16 atoms, 504 k-points, 4 steps) on 16 vCPUs (Intel Xeon), summing to 5.7 min.", "r²SCAN single point with band energies (4 atoms, 4,732 k-points, bands at 708 k-points, spin-polarised): 17 s on 16 vCPUs (Intel Xeon).", "Together these used 2.7 vCPU-hours."]}}